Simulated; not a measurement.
{"material": "amorphous SiO₂/largely crystalline HfO₂ with an oxide layer of 50% Lu and 50% V", "family": "dipole layers between amorphous silica and largely crystalline hafnia", "design": {"dopant": "V", "codopant": "Lu", "share": 50}, "added_cations_1e14_per_cm2": {"Lu": 3.63, "V": 3.63}, "method": "Learned potentials made this structure. NEP89 quenched the two films, and PET-MAD relaxed them, and then, with every mass set to 25 u, melted the middle of the stack at 5000 K, held it at 3200 K for 4.5 ps, cooled it to 1400 K in 9 ps and then to 100 K, and relaxed it. r²SCAN at 500 eV (PAW, Γ point, dipole correction) then relaxed it for up to 12 steps, towards 0.12 eV/Å. Atoms tagged 0 stayed where the potentials put them, and those tagged 2 moved as one body. The undoped stacks' and crystalline oxides' values were calculated beforehand in the DFT code, with the same PAW files. A threshold shift is the vacuum step of a blank, which is the same stack with a layer of HfO₂, less this stack's.", "check_against_measurements": "This method missed its check: for six elements, differences between mean shifts were 0.32 V off, where 0.25 was allowed and predicting no change gives 0.44. That supports a large change's direction, and not its size. The other quantities are unchecked. No measured shift was compared for Lu. No measured shift was compared for V.", "limits": "There is no silicon channel, gate metal or fixed charge, and the layer was put at the interface by hand. The potentials have no explicit long-range electrostatics. PET-MAD's energies favour large dipoles more than r²SCAN's do, so it probably exaggerates differences between layers. The slab's free faces can set its gap. The melt's height is fixed by an assumed volume for each oxide, which the added thickness mostly repeats.", "note": "This is one small glass. Its step scatters from glass to glass by 0.6 to 1.2 V, depending on the layer, so only the mean of many is a prediction. A state's shares are as the DFT code divides it among the atoms, and another division would give other shares.", "zero_of_the_shifts": "The blank only adds HfO₂ to HfO₂, which should shift nothing, yet its vacuum step lies 0.26 ± 0.05 V from that of the stack with no layer, for an unknown cause. So the zero of these shifts is unsure by about that much, and those from the blank were mostly more negative than the measured ones. This layer's mean shift is negative from the blank and positive from the stack with no layer, so the calculation doesn't show which way it moves a threshold.", "threshold_shift_of_all_cells_V": {"mean": -0.132, "standard_error": 0.076, "cells": 128, "mean_from_the_stack_with_no_layer": 0.132}, "r2SCAN": {"vacuum_step_hafnia_less_silica_eV": -1.613, "slab_gap_eV": 1.502, "highest_filled_state_shares": {"Si": 0.02, "O": 0.89, "Hf": 0.0, "Lu": 0.09, "V": 0.0}, "lowest_empty_state_shares": {"Si": 0.0, "O": 0.23, "Hf": 0.03, "Lu": 0.0, "V": 0.74}, "threshold_shift_V": 0.209, "largest_force_left_eV_per_angstrom": 0.114, "dopants": {"Lu": {"effective_coordination_number": 5.02, "oxygen_bond_angstrom": 2.165, "share_of_its_oxygens_on_Si": 0.45, "share_of_its_oxygens_on_Hf": 0.4}, "V": {"effective_coordination_number": 3.91, "oxygen_bond_angstrom": 1.727, "share_of_its_oxygens_on_Si": 0.18, "share_of_its_oxygens_on_Hf": 0.53}}, "Si_O_Si_bridges": 43, "oxygens_on_one_Si": 10, "O_O_bonds": 0}, "structure_from_the_learned_potentials": {"cell_angstrom": [10.5, 10.5, 29.0], "elements": "Si O Si O O Si Si O Si O O O O Si O Si O O O O Si O Si O O Si Si Si O O O O Si O O Si O O O Si O O O Si O Si O O O O O O O Si Si O O O O O O O Si Si Si O Si O O Si O O O Hf O O O Hf Hf O Hf O O O O O O O O O O Hf O O O Hf O O O Hf O O O O O Hf O O O Hf O Hf O Hf Hf O Hf O O O O O Hf Hf O Hf Hf O O O Hf O Hf Hf O O Hf O O O Hf O Hf Hf O O O Lu V O O O O Lu O O Lu O O O O V Lu O V O O V", "tags": "000011000110111111111010000111101010110101001101010011001110000000001100122111212212122122211111112122112221221221221211122211112212211221222111111111111111111111111111", "positions_angstrom": [[4.75, 7.036, 8.355], [2.42, 5.132, 5.609], [0.911, 1.338, 5.874], [9.968, 1.146, 5.105], [8.181, 0.51, 11.645], [7.324, 5.656, 9.018], [4.015, 5.354, 5.986], [6.361, 6.863, 8.565], [9.177, 10.267, 5.538], [10.094, 8.095, 9.286], [5.574, 0.869, 11.862], [8.077, 5.046, 7.707], [2.027, 3.913, 12.263], [4.283, 0.725, 10.844], [1.09, 9.984, 12.919], [8.92, 7.866, 10.33], [3.072, 4.337, 9.909], [7.856, 9.055, 9.931], [4.62, 0.863, 9.259], [2.062, 8.766, 9.257], [1.672, 4.652, 9.148], [4.184, 5.686, 7.595], [3.046, 8.386, 10.488], [8.884, 2.545, 7.819], [4.571, 6.675, 5.198], [6.017, 2.934, 5.961], [1.333, 4.062, 6.202], [7.008, 1.523, 12.183], [2.217, 7.734, 11.751], [6.737, 5.545, 12.378], [3.251, 1.906, 11.168], [9.097, 10.41, 7.178], [0.452, 3.726, 11.763], [2.568, 8.235, 5.217], [7.143, 3.021, 11.712], [8.727, 3.839, 6.846], [9.305, 7.938, 11.866], [7.127, 1.079, 9.366], [7.56, 3.459, 5.757], [9.581, 8.214, 15.159], [10.188, 4.301, 6.209], [8.359, 6.351, 10.068], [1.618, 2.688, 5.368], [0.97, 7.788, 8.57], [1.419, 6.236, 8.81], [8.202, 0.111, 10.066], [4.386, 8.223, 7.294], [10.459, 2.24, 12.055], [6.209, 0.022, 7.213], [9.661, 0.603, 9.565], [0.701, 8.116, 7.036], [10.209, 9.089, 5.017], [0.504, 4.065, 10.113], [3.264, 3.539, 11.313], [6.171, 10.5, 5.583], [0.667, 1.459, 7.473], [6.438, 4.596, 9.857], [4.715, 3.957, 11.864], [4.132, 7.366, 9.822], [5.818, 1.536, 5.122], [7.659, 10.104, 5.008], [1.819, 3.884, 7.724], [4.148, 8.184, 5.672], [5.887, 1.155, 8.323], [1.2, 8.951, 5.731], [4.926, 4.071, 5.569], [9.696, 1.158, 8.063], [5.078, 9.391, 5.082], [10.063, 4.806, 12.516], [6.23, 4.366, 11.47], [1.77, 10.483, 5.743], [5.759, 2.565, 7.532], [3.867, 7.484, 17.015], [4.327, 2.524, 23.568], [0.326, 9.528, 21.98], [3.692, 5.644, 19.018], [6.212, 9.82, 14.968], [5.441, 9.61, 19.942], [6.992, 7.774, 22.465], [3.955, 0.289, 19.582], [4.329, 6.023, 23.567], [3.183, 0.775, 23.99], [8.755, 5.912, 18.287], [5.626, 7.773, 23.938], [4.227, 7.962, 19.946], [0.328, 6.026, 21.98], [5.577, 9.527, 21.982], [6.825, 7.794, 20.311], [0.374, 4.274, 23.935], [8.102, 2.524, 22.176], [8.105, 6.024, 22.175], [2.315, 4.472, 18.034], [9.524, 7.681, 19.899], [3.192, 8.829, 14.028], [5.692, 6.83, 15.357], [5.437, 6.232, 19.917], [6.365, 4.641, 17.06], [1.132, 0.823, 20.188], [8.433, 4.274, 23.988], [10.467, 5.846, 19.848], [5.574, 2.525, 21.981], [3.185, 7.775, 23.989], [3.917, 4.788, 16.535], [0.04, 1.822, 15.118], [0.323, 2.523, 21.977], [9.578, 2.523, 23.564], [3.182, 4.275, 23.992], [1.655, 9.358, 18.372], [5.624, 4.273, 23.937], [9.581, 9.523, 23.568], [3.58, 0.159, 16.707], [9.578, 6.023, 23.565], [0.376, 0.775, 23.937], [7.899, 4.02, 18.66], [1.742, 4.274, 22.464], [2.855, 9.525, 22.178], [2.606, 0.744, 18.256], [5.577, 6.024, 21.98], [3.393, 2.732, 18.097], [1.477, 7.672, 20.354], [9.293, 4.302, 20.346], [8.435, 0.776, 23.992], [4.329, 9.525, 23.566], [6.992, 0.774, 22.466], [5.574, 1.929, 15.453], [0.269, 9.38, 19.886], [8.091, 7.971, 18.479], [6.625, 4.601, 20.074], [2.852, 2.525, 22.179], [2.856, 6.023, 22.178], [7.656, 0.75, 18.536], [5.625, 0.776, 23.939], [1.741, 0.774, 22.463], [2.707, 7.626, 18.679], [9.09, 3.695, 16.509], [8.104, 9.525, 22.184], [1.743, 7.774, 22.464], [1.596, 4.278, 20.26], [8.434, 7.772, 23.991], [0.376, 7.776, 23.936], [6.991, 4.274, 22.464], [8.914, 2.234, 19.026], [5.081, 3.085, 16.981], [0.177, 2.722, 19.851], [8.989, 6.7, 14.815], [6.85, 0.557, 20.351], [9.095, 9.567, 14.517], [9.886, 0.745, 13.323], [6.872, 0.82, 15.182], [1.234, 6.358, 18.02], [9.13, 9.88, 18.85], [6.471, 2.428, 18.231], [0.241, 4.205, 18.345], [10.029, 5.736, 16.542], [9.401, 8.03, 16.805], [6.217, 6.857, 18.065], [8.645, 6.178, 12.79], [6.569, 9.491, 18.202], [7.925, 0.863, 16.466], [3.722, 9.736, 11.071], [1.215, 4.143, 16.096], [0.108, 2.831, 16.426], [4.383, 9.063, 15.688], [0.838, 1.871, 17.787], [5.218, 6.147, 16.721], [7.607, 1.492, 13.72], [0.68, 7.91, 14.649], [1.725, 8.527, 13.304]]}, "structure_after_r2SCAN": {"cell_angstrom": [10.5, 10.5, 29.0], "elements": "Si O Si O O Si Si O Si O O O O Si O Si O O O O Si O Si O O Si Si Si O O O O Si O O Si O O O Si O O O Si O Si O O O O O O O Si Si O O O O O O O Si Si Si O Si O O Si O O O Hf O O O Hf Hf O Hf O O O O O O O O O O Hf O O O Hf O O O Hf O O O O O Hf O O O Hf O Hf O Hf Hf O Hf O O O O O Hf Hf O Hf Hf O O O Hf O Hf Hf O O Hf O O O Hf O Hf Hf O O O Lu V O O O O Lu O O Lu O O O O V Lu O V O O V", "tags": "000011000110111111111010000111101010110101001101010011001110000000001100122111212212122122211111112122112221221221221211122211112212211221222111111111111111111111111111", "positions_angstrom": [[4.75, 7.036, 8.355], [2.42, 5.132, 5.609], [0.911, 1.338, 5.874], [9.968, 1.146, 5.105], [8.174, 0.527, 11.664], [7.328, 5.66, 9.018], [4.015, 5.354, 5.986], [6.361, 6.863, 8.565], [9.177, 10.267, 5.538], [10.096, 8.097, 9.29], [5.555, 0.871, 11.868], [8.077, 5.046, 7.707], [2.034, 3.924, 12.26], [4.272, 0.729, 10.838], [1.043, 10.033, 12.938], [8.92, 7.885, 10.33], [3.074, 4.337, 9.902], [7.858, 9.074, 9.94], [4.62, 0.864, 9.259], [2.06, 8.773, 9.248], [1.676, 4.658, 9.144], [4.184, 5.686, 7.595], [3.032, 8.394, 10.487], [8.884, 2.545, 7.819], [4.571, 6.675, 5.198], [6.017, 2.934, 5.961], [1.333, 4.062, 6.202], [6.985, 1.528, 12.191], [2.171, 7.768, 11.747], [6.743, 5.538, 12.392], [3.248, 1.914, 11.17], [9.097, 10.41, 7.178], [0.458, 3.771, 11.767], [2.568, 8.235, 5.217], [7.129, 3.02, 11.708], [8.727, 3.839, 6.846], [9.302, 7.973, 11.87], [7.122, 1.087, 9.376], [7.56, 3.459, 5.757], [9.512, 8.275, 15.19], [10.188, 4.301, 6.209], [8.354, 6.369, 10.072], [1.618, 2.688, 5.368], [0.97, 7.788, 8.57], [1.424, 6.24, 8.806], [8.203, 0.13, 10.078], [4.386, 8.223, 7.294], [10.423, 2.306, 12.1], [6.209, 0.022, 7.213], [9.659, 0.617, 9.572], [0.701, 8.116, 7.036], [10.209, 9.089, 5.017], [0.507, 4.077, 10.116], [3.268, 3.545, 11.306], [6.171, 10.5, 5.583], [0.667, 1.459, 7.473], [6.444, 4.605, 9.862], [4.713, 3.973, 11.857], [4.124, 7.371, 9.826], [5.818, 1.536, 5.122], [7.659, 10.104, 5.008], [1.819, 3.884, 7.724], [4.148, 8.184, 5.672], [5.887, 1.155, 8.323], [1.2, 8.951, 5.731], [4.926, 4.071, 5.569], [9.696, 1.158, 8.063], [5.078, 9.391, 5.082], [10.102, 4.887, 12.514], [6.232, 4.37, 11.469], [1.77, 10.483, 5.743], [5.759, 2.565, 7.532], [3.809, 7.588, 17.098], [4.26, 2.632, 23.642], [0.26, 9.636, 22.054], [3.651, 5.733, 19.088], [6.162, 9.9, 15.049], [5.394, 9.704, 20.007], [6.926, 7.882, 22.539], [3.905, 0.357, 19.583], [4.263, 6.131, 23.641], [3.117, 0.883, 24.064], [8.719, 6.002, 18.356], [5.559, 7.88, 24.012], [4.174, 8.056, 20.013], [0.262, 6.134, 22.054], [5.511, 9.635, 22.055], [6.773, 7.896, 20.385], [0.307, 4.382, 24.008], [8.036, 2.632, 22.25], [8.039, 6.132, 22.248], [2.285, 4.553, 18.103], [9.48, 7.774, 19.963], [3.111, 8.82, 14.053], [5.636, 6.938, 15.446], [5.382, 6.334, 19.997], [6.313, 4.75, 17.14], [1.081, 0.913, 20.271], [8.367, 4.382, 24.062], [10.419, 5.936, 19.916], [5.508, 2.633, 22.055], [3.118, 7.883, 24.063], [3.872, 4.899, 16.611], [-0.031, 1.916, 15.197], [0.257, 2.631, 22.051], [9.512, 2.631, 23.638], [3.116, 4.383, 24.066], [1.584, 9.444, 18.441], [5.558, 4.381, 24.011], [9.515, 9.631, 23.642], [3.492, 0.19, 16.713], [9.511, 6.131, 23.639], [0.31, 0.883, 24.011], [7.843, 4.117, 18.734], [1.675, 4.382, 22.538], [2.788, 9.633, 22.252], [2.558, 0.81, 18.259], [5.511, 6.132, 22.054], [3.351, 2.8, 18.117], [1.421, 7.776, 20.429], [9.243, 4.398, 20.406], [8.369, 0.884, 24.066], [4.262, 9.632, 23.64], [6.925, 0.882, 22.54], [5.537, 2.016, 15.515], [0.214, 9.486, 19.957], [8.053, 8.065, 18.546], [6.578, 4.709, 20.147], [2.786, 2.633, 22.253], [2.789, 6.131, 22.252], [7.602, 0.846, 18.598], [5.558, 0.884, 24.013], [1.675, 0.882, 22.536], [2.648, 7.73, 18.758], [9.026, 3.788, 16.614], [8.037, 9.633, 22.258], [1.677, 7.882, 22.537], [1.539, 4.38, 20.343], [8.368, 7.88, 24.065], [0.309, 7.884, 24.01], [6.924, 4.382, 22.537], [8.864, 2.323, 19.098], [5.049, 3.187, 17.032], [0.126, 2.805, 19.924], [8.929, 6.756, 14.854], [6.794, 0.66, 20.416], [9.018, 9.63, 14.557], [9.851, 0.818, 13.383], [6.827, 0.902, 15.236], [1.196, 6.44, 18.085], [9.071, 9.969, 18.925], [6.42, 2.526, 18.29], [0.217, 4.265, 18.415], [9.991, 5.824, 16.606], [9.348, 8.111, 16.844], [6.164, 6.961, 18.145], [8.637, 6.219, 12.801], [6.514, 9.588, 18.27], [7.881, 0.956, 16.522], [3.709, 9.742, 11.072], [1.162, 4.222, 16.164], [0.045, 2.92, 16.512], [4.328, 9.096, 15.697], [0.776, 1.933, 17.851], [5.161, 6.243, 16.812], [7.559, 1.522, 13.744], [0.603, 7.974, 14.649], [1.652, 8.557, 13.297]]}, "run_times": ["melt and quench of 2 cells with the learned potential PET-MAD, 64 runs (168 atoms): 2,407 to 5,410 s each on 4 vCPUs (AMD EPYC, Intel Xeon).", "r²SCAN relaxation, 128 runs (168 atoms): 108 to 1,601 s each on 16 vCPUs (AMD EPYC, Intel Xeon).", "HSE06 single point, 4 runs (168 atoms): 664 to 1,218 s each on 16 vCPUs (AMD EPYC, Intel Xeon)."]}